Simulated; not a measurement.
{"formula": "AgGaO2", "space_group": "R-3m", "property": "the elastic constants, and the bulk, shear and Young's moduli", "method": {"name": "small strains, starting from the crystal as relaxed in AM05", "program": "VASP 6.6.1", "run_in": "AM05", "as_run": ["VASP strained the relaxed crystal, in AM05."], "in_general": "The cell is strained slightly along each independent direction, its atoms are relaxed, and the elastic constants are read from the stresses, in the ground state's own method and magnetic order. The moduli are Hill's means for a dense polycrystal at 0 K. They say how a perfect crystal gives at first, and nothing of when it yields or breaks. Our DFT code, VASP or ABINIT gives the forces and stresses, and our own scripts fit the constants to them. Outside our DFT code they also relax the atoms, and they correct VASP's stress for its cutoff."}, "notes": ["VASP strained the relaxed crystal, in AM05."], "caution": "Some of these results are doubtful; see the notes after them.", "values": {"bulk_modulus_in_GPa": 152, "shear_modulus_in_GPa": 50, "Young's_modulus_in_GPa": 134}, "structure": {"cell": {"a": 2.992, "c": 18.54}, "sites": [["Ag", "3a", 0, 0, 0], ["Ga", "3b", 0, 0, 0.5], ["O", "6c", 0, 0, 0.1124]], "relaxed_in": "AM05", "starting_structure": "a calculated one from the Open Quantum Materials Database"}, "notes_on_the_results": {"notes": ["Elastic constants in GPa (atoms relaxed under strains of about 1%, x along a and y in the plane of a and b): C₁₁ = 241, C₁₂ = 87.9, C₁₃ = 80.8, C₃₃ = 427, C₄₄ = 17.2, C₁₄ = 2.9.", "A polycrystal, by Hill's mean: bulk modulus 152 GPa, shear modulus 49.7 GPa, Young's modulus 134 GPa, Poisson's ratio 0.35. The crystal is so anisotropic that the mean is only a rough guide, since Reuss's and Voigt's bounds put the shear modulus between 33.2 and 66.1 GPa."]}, "run_times": {"this_calculation": ["The learned potential PET-OMat, finite-difference Hessian to precondition DFT's relaxation, 4 runs (4 atoms): 13 to 14 s each on 4 vCPUs (AMD EPYC), summing to 53 s.", "VASP, AM05 relaxation in a fixed cell for the elastic constants, 4 runs (4 atoms, 1,323 k-points): from 1.7 min (2 steps) to 2.3 min (3 steps) on 16 vCPUs, summing to 7.9 min.", "Together these used 2.2 vCPU-hours."]}}